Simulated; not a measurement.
{"formula": "CrPt8Ga2", "space_group": "C2/m", "property": "plasma frequency and Fermi velocity", "method": {"name": "r²SCAN", "program": "The DFT code and BoltzTraP2 26.3.1", "known_error": "In our tests on 28 metals, its plasma frequencies missed the measured ones by 13% in the median and were mostly too high, most of all in the magnets Fe and FeSn, at 1.7 and 2.6 times the measured."}, "notes": ["BoltzTraP2 interpolated the bands from 10868 irreducible k-points. The sums over the Fermi surface are at 300 K, without spin–orbit coupling. The plasma frequency is Drude's, unscreened. All electrons are taken to have one mean free path λ, which isn't calculated. Correlations that make electrons heavier are left out.", "These are the figures of the magnetic order that is given, and can change much with that order.", "The remaining notes are on the crystal's structure and ground state.", "r²SCAN puts the magnetic metals Cr, Fe and Co too low in energy beside many of their compounds, so one that has been made can seem unstable, most of all where that element is among its competing phases.", "A non-collinear magnetic order, of which none was calculated, may be lower.", "r²SCAN can give a metal moments that are too large, or that the real one lacks, and can choose the wrong order."], "values": {"plasma_frequency_eV": 2.62, "rms_fermi_velocity_1e5_m_per_s": 2.38, "resistivity_times_mean_free_path_1e-16_ohm_m2": 19.2, "lowest_plasma_frequency_eV": 2.24, "highest_plasma_frequency_eV": 2.86, "resistivity_times_mean_free_path_along_best_axis_1e-16_ohm_m2": 16.3, "resistivity_times_mean_free_path_along_worst_axis_1e-16_ohm_m2": 28.3}, "structure": {"cell": {"a": 14.031, "b": 3.979, "c": 6.262, "beta": 109.17}, "sites": [["Cr", "2a", 0, 0, 0], ["Pt", "4i", 0.0973, 0, 0.4602], ["Pt", "4i", 0.1769, 0, 0.9332], ["Pt", "4i", 0.3514, 0, 0.7839], ["Pt", "4i", 0.4562, 0, 0.2686], ["Ga", "4i", 0.2826, 0, 0.3456]], "relaxed_in": "r²SCAN", "starting_structure": "a calculated one from the Alexandria database"}, "ground_state": {"method": "r²SCAN", "program": "dft", "energy_above_hull_meV_per_atom": 83, "magnetic_order": "antiferromagnetic"}, "notes_on_the_results": {"notes": ["The plasma frequency is 2.86 eV at 23° from c, 2.71 along b and 2.24 at 16° from [101], with a root mean square of 2.62. On their own k-mesh, these sums have 0.70 states per eV and atom at the Fermi level.", "The resistivity times λ is 16.3 × 10⁻¹⁶ Ω m² along b, 16.8 at 23° from c and 28.3 at 16° from [101], with a harmonic mean of 19.2."]}, "run_times": {"this_property": ["r²SCAN single point with band energies, 68 runs (22 atoms, 320 k-points, spin-polarised): from 73 s (bands at 64 k-points) to 6.1 min (bands at 301 k-points) on 16 vCPUs, summing to 2.7 h.", "BoltzTraP2, band interpolation and Boltzmann transport, 4 runs (22 atoms): from 6 s (22 bands, 64 irreducible k-points) to 15 s (24 bands, 1,366 irreducible k-points) on 4 vCPUs (AMD EPYC), summing to 35 s.", "BoltzTraP2, band interpolation and Boltzmann transport, 2 runs (22 atoms, 24 bands): 46 s (3,692 irreducible k-points) and 6.9 min (10,868 irreducible k-points) on 32 vCPUs.", "Together these used 48 vCPU-hours."]}}